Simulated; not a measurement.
{"material": "amorphous Hf₈₉Mg₁₁ oxide", "family": "amorphous high-κ oxides", "design": {"base": "Hf", "second": "Mg", "second_percent": 11, "third": null, "third_percent": 0, "fourth": null, "fourth_percent": 0, "nitrogen": 0}, "nominal_atomic_percent": {"Hf": 30.8, "Mg": 3.81, "O": 65.4}, "method": "One cell of this glass, which learned potentials quenched from the melt and DFT then relaxed. One cell's values scatter about the glass's. Springs kept the hot anions from pairing. So fast a quench leaves more disorder than a real glass has, and the composition may really crystallise or unmix. VASP then calculated the cells in r²SCAN+rVV10 at one k-point, without spin. A cell counts as relaxed if no force is over 0.15 eV/Å. A learned potential proposes how the ions follow a strain or a field, and directions in which it slides are pinned. That can leave one cell's modulus a fifth too high. The moduli are Voigt's averages, an upper bound. Neighbours are counted within 1.32 times the cation's usual distance to its three nearest anions, and their means are over the cations. The mean bond length averages each kind of bond's median. The formation energy is from the elements' crystals and molecules, whose runs had their own cutoff and k-meshes, with no correction. The electrons' responses are plain r²SCAN's. The spectrum is of independent electrons on a finer mesh, with the empty bands raised by HSE06's shift. Tauc's line is fitted where α is 30,000 to 200,000 per cm, and no gap is given where it ends well below the cells' lowest transitions. The index is at 633 nm, from ε∞ in a finite field, with that spectrum's dispersion.", "check_against_measurements": {"summary": "Against measurements on dense films and bulk glasses of oxides and oxynitrides, this method's mean error, and its root-mean-square error in a change, were: density 1% low and 5% (45 cases); Young's modulus 18% low and 21% (29 cases); index 1% high and 3% (34 cases); dielectric constant κ 3% low and 37% (76 cases); Tauc gap 13% low and 23% (31 cases, and 1 with no value). Over amorphous materials of all sorts, they were 1% high and 2% for 50 bond lengths, and 1% high and 13% for 53 coordination numbers. No formation energy or thermal conductivity was compared.", "properties": {"density": {"bar": "met", "least_change_taken_as_resolved": "12%"}, "Young's modulus": {"bar": "missed, with an error in a change of 21% (23% among films), against a bar of 11% and 64% for predicting no change", "least_change_taken_as_resolved": "26%"}, "refractive index": {"bar": "missed, with an error in a change of 4.1% among films, against a bar of 3.5% and 19% for predicting no change", "least_change_taken_as_resolved": "7%"}, "dielectric constant κ": {"bar": "missed, with an error in a change of 37% (45% among films), against a bar of 15% and 90% for predicting no change", "least_change_taken_as_resolved": "57%"}, "Tauc gap": {"bar": "missed, with an error in a change of 23%, against a bar of 9% and 39% for predicting no change", "least_change_taken_as_resolved": "26%"}, "mean bond length": {"bar": "missed, with an error in a change of 2.7% among films, against a bar of 2% and 22% for predicting no change", "least_change_taken_as_resolved": "4%"}, "mean coordination number": {"bar": "missed, with an error in a change of 13% (15% among films), against a bar of 10% and 69% for predicting no change", "least_change_taken_as_resolved": "17%"}}}, "atoms_in_the_cell": {"Hf": 31, "Mg": 4, "O": 66}, "density_g_per_cm3": 9.099, "youngs_modulus_gpa": 175.892, "mean_coordination": 6.343, "mean_bond_length_angstrom": 2.105, "formation_energy_ev_per_atom": -3.678, "bulk_modulus_gpa": 135.915, "shear_modulus_gpa": 68.477, "failures": [], "structure_from_the_learned_potential": {"cubic_cell_side_angstrom": 10.728, "positions_angstrom": {"Hf": [[1.844, 3.9, 3.372], [6.424, 6.765, 2.952], [4.058, 9.883, 9.177], [6.037, 2.009, 8.319], [7.506, 1.182, 0.55], [3.416, 1.709, 5.616], [4.014, 1.89, 0.529], [8.798, 9.7, 3.353], [9.103, 2.781, 7.948], [1.031, 7.231, 3.832], [1.397, 1.375, 9.005], [5.155, 3.683, 3.055], [6.114, 9.826, 5.753], [3.539, 6.9, 1.445], [1.929, 9.862, 1.074], [9.988, 9.518, 9.629], [9.357, 5.05, 4.803], [9.21, 10.719, 6.497], [6.066, 4.36, 6.021], [5.177, 6.95, 8.286], [8.498, 6.123, 10.038], [1.962, 9.082, 6.753], [9.269, 4.266, 1.862], [1.146, 4.336, 10.545], [1.232, 4.247, 7.144], [5.818, 4.883, 10.634], [0.888, 0.173, 4.289], [8.581, 7.415, 6.688], [7.054, 8.72, 0.558], [5.222, 10.092, 2.963], [1.872, 7.367, 9.546]], "Mg": [[7.04, 9.608, 8.448], [8.135, 1.946, 4.33], [3.549, 5.995, 5.121], [10.452, 1.368, 1.429]], "O": [[1.813, 4.837, 5.373], [10.171, 0.822, 8.172], [0.327, 0.382, 10.514], [2.297, 8.279, 2.411], [6.563, 8.033, 7.113], [0.612, 3.393, 1.625], [3.78, 3.382, 4.476], [4.823, 0.464, 4.739], [10.056, 4.208, 6.616], [0.695, 8.44, 8.306], [9.65, 0.567, 4.401], [0.157, 3.232, 8.987], [5.408, 5.505, 4.283], [7.692, 5.694, 5.825], [2.265, 7.592, 5.373], [1.957, 6.041, 0.487], [7.071, 0.097, 3.888], [0.145, 5.417, 3.271], [1.083, 0.406, 2.346], [4.646, 5.653, 6.823], [10.108, 5.287, 0.221], [7.822, 2.073, 9.428], [4.32, 6.226, 10.098], [8.832, 2.394, 1.38], [2.078, 2.417, 7.211], [9.41, 3.359, 3.752], [2.763, 5.861, 3.162], [9.214, 6.364, 8.23], [7.13, 0.369, 7.171], [4.821, 10.058, 7.318], [6.66, 5.783, 8.995], [4.898, 2.607, 6.776], [5.137, 8.144, 1.88], [2.838, 0.39, 10.376], [5.11, 5.368, 1.823], [3.217, 8.542, 10.675], [0.244, 9.836, 6.054], [5.099, 3.213, 9.776], [6.563, 3.16, 4.432], [2.379, 10.593, 8.078], [8.925, 9.131, 7.884], [5.76, 8.646, 9.607], [8.079, 5.528, 3.057], [5.583, 8.473, 4.323], [0.003, 8.953, 3.519], [2.531, 10.541, 5.388], [7.21, 3.551, 7.505], [1.609, 2.108, 4.431], [1.592, 5.479, 8.699], [0.679, 8.56, 0.079], [7.715, 8.273, 2.534], [8.864, 8.03, 10.511], [6.897, 6.709, 0.7], [3.307, 7.995, 8.142], [2.416, 2.787, 10.172], [7.976, 10.266, 10.057], [7.745, 4.434, 0.359], [10.08, 6.912, 5.31], [8.871, 1.953, 6.221], [5.308, 0.708, 9.762], [3.343, 3.22, 1.985], [3.742, 0.241, 1.933], [6.301, 10.448, 1.331], [8.935, 10.666, 1.631], [5.851, 2.425, 1.52], [8.217, 9.159, 5.423]]}}, "structure_relaxed_by_dft": {"cubic_cell_side_angstrom": 10.686, "positions_angstrom": {"Hf": [[1.767, 3.855, 3.357], [6.396, 6.713, 2.946], [4.075, 9.897, 9.181], [5.976, 1.866, 8.249], [7.414, 1.179, 0.536], [3.398, 1.695, 5.628], [3.974, 1.909, 0.529], [8.786, 9.638, 3.33], [9.034, 2.752, 7.904], [1.036, 7.179, 3.805], [1.386, 1.371, 8.958], [5.105, 3.674, 3.063], [6.129, 9.87, 5.72], [3.53, 6.863, 1.45], [1.915, 9.823, 1.07], [9.957, 9.473, 9.587], [9.323, 5.031, 4.789], [9.215, 0.005, 6.444], [6.01, 4.311, 6.015], [5.162, 6.919, 8.252], [8.454, 6.084, 9.99], [1.952, 9.024, 6.723], [9.225, 4.239, 1.85], [1.132, 4.334, 10.486], [1.183, 4.236, 7.126], [5.779, 4.826, 10.572], [0.923, 0.144, 4.256], [8.533, 7.393, 6.633], [7.054, 8.679, 0.572], [5.178, 10.04, 2.964], [1.919, 7.341, 9.507]], "Mg": [[7.064, 9.547, 8.412], [8.149, 1.954, 4.246], [3.511, 5.929, 5.096], [10.363, 1.34, 1.422]], "O": [[1.7, 4.814, 5.321], [10.143, 0.814, 8.134], [0.323, 0.376, 10.473], [2.31, 8.254, 2.419], [6.489, 8.083, 7.085], [0.579, 3.358, 1.586], [3.755, 3.405, 4.517], [4.822, 0.503, 4.712], [9.967, 4.203, 6.612], [0.717, 8.389, 8.271], [9.645, 0.556, 4.345], [0.142, 3.238, 8.941], [5.368, 5.483, 4.264], [7.638, 5.682, 5.805], [2.264, 7.533, 5.36], [1.942, 6.033, 0.487], [7.056, 0.096, 3.9], [0.107, 5.427, 3.192], [1.078, 0.422, 2.319], [4.608, 5.633, 6.796], [10.057, 5.264, 0.215], [7.755, 2.047, 9.391], [4.279, 6.211, 10.04], [8.707, 2.342, 1.511], [2.05, 2.416, 7.177], [9.508, 3.344, 3.756], [2.729, 5.815, 3.147], [9.163, 6.343, 8.183], [7.227, 0.369, 7.148], [4.919, 10.458, 7.418], [6.627, 5.732, 8.941], [4.855, 2.621, 6.756], [5.125, 8.098, 1.9], [2.819, 0.405, 10.329], [5.075, 5.34, 1.802], [3.224, 8.525, 10.647], [0.266, 9.776, 5.999], [5.039, 3.184, 9.699], [6.562, 3.158, 4.407], [2.374, 10.55, 8.044], [8.921, 9.079, 7.837], [5.747, 8.625, 9.567], [8.027, 5.445, 3.052], [5.549, 8.473, 4.359], [0.024, 8.91, 3.479], [2.569, 10.456, 5.364], [7.148, 3.464, 7.459], [1.636, 2.067, 4.419], [1.609, 5.472, 8.652], [0.691, 8.503, 0.073], [7.705, 8.19, 2.545], [8.833, 7.986, 10.452], [6.865, 6.662, 0.683], [3.378, 8.057, 8.083], [2.395, 2.789, 10.13], [7.942, 10.223, 10.006], [7.707, 4.381, 0.339], [10.036, 6.892, 5.281], [8.871, 1.962, 6.143], [5.336, 0.727, 9.892], [3.295, 3.21, 2.01], [3.712, 0.229, 1.922], [6.294, 10.38, 1.375], [8.891, 10.564, 1.585], [5.8, 2.438, 1.515], [8.199, 9.128, 5.384]]}}, "run_times": ["melt and quench on the learned potential PET-MAD-S 1.6 (with VASP's single points, to correct its pressure), 6 runs (99 to 101 atoms): 2,919 to 16,110 s each on 4 vCPUs (AMD EPYC, Intel Xeon).", "r²SCAN+rVV10 relaxation in VASP, 6 runs (99 to 101 atoms): 345 to 684 s each on 16 vCPUs (AMD EPYC, Intel Xeon).", "r²SCAN response to a field in VASP, 4 runs (99 to 101 atoms): 1,094 to 2,966 s each on 16 vCPUs (AMD EPYC, Intel Xeon).", "r²SCAN+rVV10 force constants in VASP, 4 runs (99 to 101 atoms): 658 to 938 s each on 16 vCPUs (AMD EPYC).", "r²SCAN+rVV10 elastic constants in VASP, 6 runs (99 to 101 atoms): 872 to 1,685 s each on 16 vCPUs (AMD EPYC, Intel Xeon).", "HSE06 levels in VASP, 4 runs (99 to 101 atoms): 220 to 471 s each on 16 vCPUs (AMD EPYC).", "r²SCAN optical spectrum in VASP, 4 runs (99 to 101 atoms): 482 to 913 s each on 16 vCPUs (AMD EPYC, Intel Xeon)."]}